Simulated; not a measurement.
{"formula": "Hf4Pd7Ga6", "space_group": "Im-3m", "property": "optical response and colour of a metal", "method": {"name": "r²SCAN", "program": "dft", "known_error": "In our tests on 21 metals, its reflectance near 633 nm missed the measured one by 4 percentage points in the median, but by 19 to 28 in copper, TiN and AuAl₂, and in an earlier test by 38 in VN."}, "notes": ["The spectrum is that of independent particles, without local fields or spin–orbit coupling. The free electrons' damping isn't calculated, but taken as 0.1 eV. The transitions between bands are smeared by 0.1 eV, and their lifetimes, which would smooth peaks and dips, are left out.", "A reflectance is a flat surface's at normal incidence, and the colour is that of its mirror reflection in daylight. They and ε are means over polarisations. The film is free-standing and has that mean ε, and the sunlight is AM1.5G. The sphere is far smaller than the wavelength, and a value for a range is a mean over photon energy. The dip is the lowest clear local minimum from 390 to 750 nm, and its place is only rough.", "The lowest plasmon is taken as the first energy at which ε₁ rises through zero with an ε₂ under 2, or under 5 if that zero is sharp. The strongest peak of energy loss can lie far higher. Over 8 eV ε₁ often grazes zero, so the plasmon can be many eV wide, and another zero could have counted. Its energy hasn't been tested against measurement."], "structure": {"cell": {"a": 8.225}, "sites": [["Hf", "8c", 0.25, 0.25, 0.25], ["Pd", "2a", 0, 0, 0], ["Pd", "12d", 0.25, 0, 0.5], ["Ga", "12e", 0.3114, 0, 0]], "relaxed_in": "r²SCAN", "starting_structure": "a calculated one from the Alexandria database"}, "values": {"unscreened_plasma_energy_of_free_electrons_eV": 2.56, "lowest_plasmon_eV": 14.5, "interband_onset_eV": null, "reflectance_percent": {"450 nm": 46, "550 nm": 45, "633 nm": 48, "650 nm": 50}, "permittivity_at_633_nm": {"ε1": -0.07, "ε2": 14}, "dip_in_reflectance": {"wavelength_nm": 570, "reflectance_percent": 42}, "interband_ε2": {"0.5 eV": 67, "0.75 eV": 48, "1 eV": 59, "1.25 eV": 38, "1.5 eV": 24, "2 eV": 13, "3 eV": 16, "5 eV": 11}, "plasmonic_quality_−ε1/ε2_at_633_nm": 0.0, "colour_CIELAB": {"L*": 73, "a*": 0, "b*": -1, "C*": 1}, "sunlight_absorbed_by_an_opaque_piece_percent": 44, "daylight_through_a_10_nm_film_percent": 30, "absorption_of_a_small_sphere_in_water_um2_per_um3": {"400 to 700 nm": 15, "700 to 1350 nm": 5.1}, "mean_interband_ε2_from_800_to_2500_nm": 46}, "ground_state": {"method": "r²SCAN", "program": "dft", "energy_above_hull_meV_per_atom": 55, "magnetic_order": "none"}, "notes_on_the_results": {"notes": ["The mean ε₁ first rises through zero at 0.31 eV, but with an ε₂ of 68 that is too damped to count as a plasmon. The lowest zero that is sharp, or has little loss, is the plasmon at 14.50 eV.", "The mean ε₂ of the transitions between bands is already over 1 at 0.3 eV, the lowest energy that is looked at, so no onset is given. A clear window, in which it stays under 1 just above the plasmon, is looked for only where the plasmon lies under 5 eV.", "Between 0.5 and 5 eV, a small sphere of it in water absorbs with its most prominent peak at 2.04 eV, where its cross-section for each volume is 15 μm² per μm³ and ε is 1.3 + 13i. By 5 eV that cross-section has risen further, to 49. The sphere's plasmon needs ε₁ near −3.5 and a small ε₂."]}, "run_times": {"this_property": ["r²SCAN single point with independent-particle optics (17 atoms, 6×6×6 k-mesh, 294 bands, k·p interpolation between the k-points): 3.0 min on 4 vCPUs (Intel Xeon)."]}}